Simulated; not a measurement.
{"formula": "Y3Co2Al7", "space_group": "R-3m", "property": "electric field gradients and quadrupole couplings", "method": {"name": "r²SCAN", "program": "dft", "known_error": "In our tests on 74 crystals, none a known magnet or with a U, 83 quadrupole couplings lay typically 10% from the measured ones, but small ones can be far off, and in four salts with nearly degenerate d orbitals Fe's Mössbauer splittings were mostly 1.6 to 3 times too large."}, "notes": ["The gradients are for atoms at rest. Vzz is the tensor's principal value of largest size. A coupling is the size of eQVzz/h, for the isotope's tabulated quadrupole moment Q (Stone, IAEA, INDC(NDS)-0833, 2021). A site's number counts its element's sites in the structure's order.", "The remaining notes are on the crystal's structure and ground state.", "r²SCAN puts the magnetic metals Cr, Fe and Co too low in energy beside many of their compounds, so one that has been made can seem unstable, most of all where that element is among its competing phases.", "r²SCAN can give a metal moments that are too large, or that the real one lacks, and can choose the wrong order."], "caution": "Some of these results are doubtful; see the notes after them.", "structure": {"cell": {"a": 5.437, "c": 25.415}, "sites": [["Y", "3a", 0, 0, 0], ["Y", "6c", 0, 0, 0.1444], ["Co", "6c", 0, 0, 0.3347], ["Al", "3b", 0, 0, 0.5], ["Al", "18h", 0.1646, 0.8354, 0.2581]], "relaxed_in": "r²SCAN", "starting_structure": "a calculated one from the Open Quantum Materials Database"}, "values": {"sites": {"Y1": {"Vzz_1e21_V_per_m2": 5.62, "asymmetry": 0.12}, "Y2": {"Vzz_1e21_V_per_m2": -1.24, "asymmetry": 0.33}, "Co": {"Vzz_1e21_V_per_m2": -6.0, "asymmetry": 0.34, "isotope": "59Co", "quadrupole_coupling_size_MHz": 61.0, "highest_NQR_line_MHz": 12.9}, "Al1": {"Vzz_1e21_V_per_m2": 1.73, "asymmetry": 0.01, "Vzz_axis": "along c", "isotope": "27Al", "quadrupole_coupling_size_MHz": 6.13, "highest_NQR_line_MHz": 1.84}, "Al2": {"Vzz_1e21_V_per_m2": -1.44, "asymmetry": 0.52, "isotope": "27Al", "quadrupole_coupling_size_MHz": 5.09, "highest_NQR_line_MHz": 1.46}}}, "ground_state": {"method": "r²SCAN", "program": "dft", "energy_above_hull_meV_per_atom": 54, "magnetic_order": "ferromagnetic", "kind_of_order_is_decided_in_this_method": false}, "notes_on_the_results": {"notes": ["By Löwdin's projections, Al1's p orbital along the axis of Vzz holds 0.63 electrons, and the two across it 0.83 each on average; Al2's p orbital along the axis of Vzz holds 0.90 electrons, and the two across it 0.77 each on average. These counts move charge from anions to cations, so they compare only between sites with like neighbours, and to about 0.03 electron. In our tests an imbalance of under 0.2 electron followed the gradient poorly.", "At Y1, Y2 and Co, a coarser mesh of k-points may change the gradient by up to a quarter, or by 0.04 × 10²¹ V/m² where it is small.", "The gradients are those of the magnetic state, whose order, uneven filling of the orbitals or slight distortion can give a site a gradient or an asymmetry that the structure's symmetry forbids. Where it makes a site's atoms differ, the largest is given. Vzz runs from −1.44 to −1.09 at Al2. An NQR line leaves out the hyperfine field of that order, which would split it.", "The remaining notes are on the crystal's structure and ground state.", "The magnetic order is undecided, since an order that lay near or below parallel spins in rougher runs has no final run on this structure.", "A distortion to a lower symmetry shifts atoms by up to 0.10 Å, which is averaged out in the structure that is given."]}, "run_times": {"this_property": ["r²SCAN single point with electric field gradients, 2 runs (48 atoms, spin-polarised): 3.8 min (60 k-points) and 5.3 min (120 k-points) on 16 vCPUs (AMD EPYC).", "r²SCAN single point (48 atoms, 128 k-points, spin-polarised): 8.7 min on 16 vCPUs (AMD EPYC).", "Together these used 4.7 vCPU-hours."]}}